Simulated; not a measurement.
{"formula": "BeI2", "space_group": "I4_1/acd", "property": "lattice thermal conductivity", "of": {"temperature_K": 600}, "method": {"name": "the phonons' Boltzmann equation with three-phonon, four-phonon and isotope scattering, and wave-like tunnelling between branches, on forces from r²SCAN+rVV10", "program": "The DFT code, phono3py 4.13 and FourPhonon 1.3, with our own scripts for the force constants", "known_error": "In our test of r²SCAN near 300 K on 44 crystals that are bonded in three dimensions, it lay typically 13% above single crystals' measured values and 50% above polycrystals', and one in ten was off by a factor of 2."}, "notes": ["The conductivity is a mean over directions, for the perfect lattice as it is at 0 K, whether or not that survives to this temperature.", "The force constants were fitted to the forces in 30 randomly displaced supercells, with Born charges found by perturbation theory with r²SCAN.", "The strongest bonds set the cubic forces' share, which says little of a loosely held atom.", "The carriers' medians are weighted by the heat that each mode carries, and that of the free path needn't be the product of the other two. These medians follow whichever modes still carry the heat, so more scattering can raise them.", "Branches are counted from the lowest at each wavevector.", "The phonons' mesh has 150 wavevectors, and a listed mode's share of the heat is that of all its equivalent wavevectors together. The modes nearest Γ also stand for the longer waves that the mesh misses, so their shares, and those of the lowest frequencies, depend on the mesh. The four-phonon rates are sampled at random, so the lifetime and share of a mode that is scattered mostly that way can be far off.", "Tunnelling between branches is in the conductivity, and is left out of the shares of the heat and of the medians.", "An element's sites are numbered in the order in which the structure lists them.", "Wavevectors q are in the reciprocal axes of the conventional cell.", "The values leave out spin–orbit coupling.", "The remaining notes are on the crystal's structure and ground state.", "The gap of a halide in r²SCAN+rVV10 is typically 25 to 35% too narrow, by our tests.", "With spin–orbit coupling a gap in r²SCAN+rVV10 is usually too narrow, so it needn't be nearer the real one than the gap without."], "caution": "The crystal's structure or ground state is in some doubt; see the notes after the results.", "values": {"conductivity_W_per_m_K": 0.45, "conductivity_by_axis_W_per_m_K": {"a": 0.4, "b": 0.4, "c": 0.55}, "isotopically_pure_conductivity_W_per_m_K": 0.45, "conductivity_in_100_nm_grains_W_per_m_K": 0.41, "conductivity_by_axis_within_one_100_nm_grain_W_per_m_K": {"a": 0.36, "b": 0.36, "c": 0.5}, "frequency_below_which_heat_is_carried_in_100_nm_grains_cm-1": {"50%": 22, "90%": 86}, "percent_of_heat_by_the_lowest_three_branches_in_100_nm_grains": 59, "lattice_thermal_diffusivity_mm2_per_s": 0.37, "isochoric_heat_capacity_MJ_per_m3_K": 1.22, "heat_carriers": {"median_free_path_nm": 12, "median_speed_km_per_s": 1.4, "median_lifetime_ps": 8.1, "percent_of_heat_capacity_that_carries_half_the_heat": 0.69}, "frequency_below_which_heat_is_carried_cm-1": {"50%": 20, "90%": 81}, "percent_of_heat_by_frequency_cm-1": {"0 to 20": 52, "20 to 40": 28, "40 to 60": 6, "60 to 80": 4, "80 to 100": 4, "100 to 120": 1, "120 to 140": 2, "over 140": 4}, "percent_of_heat_by_branch": {"1": 27, "2": 17, "3": 20, "4": 5, "5": 3, "6": 3, "7 to 144": 25}, "modes_that_carry_the_most_heat": [{"branch": 3, "at": "q = (0, 0, 1/3)", "equivalent_wavevectors": 2, "frequency_cm-1": 12, "speed_km_per_s": 2.3, "lifetime_ps": 37, "percent_of_heat": 4.4}, {"branch": 3, "at": "q = (1/5, 0, 0)", "equivalent_wavevectors": 4, "frequency_cm-1": 12, "speed_km_per_s": 2.2, "lifetime_ps": 16, "percent_of_heat": 3.8}, {"branch": 3, "at": "q = (1/5, 0, 1/3)", "equivalent_wavevectors": 8, "frequency_cm-1": 20, "speed_km_per_s": 2.3, "lifetime_ps": 8.1, "percent_of_heat": 3.4}, {"branch": 1, "at": "q = (1/5, 0, 1/3)", "equivalent_wavevectors": 8, "frequency_cm-1": 8, "speed_km_per_s": 1.1, "lifetime_ps": 34, "percent_of_heat": 3.1}, {"branch": 1, "at": "q = (1/5, 0, 2/3)", "equivalent_wavevectors": 8, "frequency_cm-1": 15, "speed_km_per_s": 1.8, "lifetime_ps": 14, "percent_of_heat": 3.1}, {"branch": 1, "at": "q = (2/5, 1/5, 1/3)", "equivalent_wavevectors": 16, "frequency_cm-1": 16, "speed_km_per_s": 1.6, "lifetime_ps": 9.0, "percent_of_heat": 2.9}, {"branch": 2, "at": "q = (1/5, 0, 1/3)", "equivalent_wavevectors": 8, "frequency_cm-1": 12, "speed_km_per_s": 1.7, "lifetime_ps": 12, "percent_of_heat": 2.9}, {"branch": 1, "at": "q = (1/5, 0, 0)", "equivalent_wavevectors": 4, "frequency_cm-1": 7, "speed_km_per_s": 1.2, "lifetime_ps": 39, "percent_of_heat": 2.6}], "heat_capacity_weighted_anharmonic_linewidth_percent_of_frequency": 4.0, "that_linewidth_without_four_phonon_scattering_percent": 2.4, "cubic_forces_at_classical_thermal_displacements_percent_of_harmonic": 27, "four_phonon_percent_of_heat_carrying_phonons_scattering": 16, "tunnelling_percent_of_conductivity": 40}, "structure": {"origin_choice": 2, "cell": {"a": 12.158, "c": 21.407}, "sites": [["Be", "32g", 0.0964, 0.1258, 0.3119], ["I", "16d", 0, 0.25, 0.0071], ["I", "16e", 0.2075, 0, 0.25], ["I", "32g", 0.0263, 0.0191, 0.8758]], "relaxed_in": "r²SCAN+rVV10", "starting_structure": "a measured one from the Crystallography Open Database"}, "ground_state": {"method": "r²SCAN+rVV10", "program": "dft", "energy_above_hull_meV_per_atom": 0, "magnetic_order": "none"}, "notes_on_the_results": {"notes": ["The conductivity would be 14% higher without four-phonon scattering, and 2% higher in the relaxation-time approximation.", "Our own correction for the longest sound waves, which phono3py's mesh samples poorly, gives 8% of the conductivity.", "The grains' walls are taken to scatter every phonon. The conductivity in grains includes 0.18 W/(m K) of tunnelling, which was calculated again with the walls' scattering added to the modes' widths. The values by axis within one grain include tunnelling.", "Tunnelling isn't calculated again for the mean values without four-phonon scattering and with one isotope of each element, but is held at 0.18 W/(m K).", "By the fitted force constants, the lowest optical mode at Γ is 25 cm⁻¹, with 98% of its kinetic energy on I (40% on I1 and 38% on I3); and the lowest mode of the waves that double the cell, at q = (1/2, 0, 1/2), is 18 cm⁻¹, with 97% of its kinetic energy on I (48% on I3 and 25% on I1). Under 40 cm⁻¹ the fit can be off by tens of cm⁻¹, and can hide a weak instability. A mode can be low because its atoms are heavy, so these shares needn't show which atom is held most loosely.", "A separate calculation of its harmonic spectrum, by frozen waves, found no imaginary mode at its own wavevectors.", "The remaining notes are on the crystal's structure and ground state.", "The ground state's band edges weren't searched for again with spin–orbit coupling, so its gap with that may be too wide."]}, "run_times": {"this_property": ["Drawing of randomly displaced supercells: 3 s on 4 vCPUs (AMD EPYC).", "r²SCAN+rVV10 single point, 34 runs: from 21 s (144 atoms, 1 k-point) to 2.1 min (240 atoms, 2 k-points) on 16 vCPUs (Intel Xeon), summing to 39 min.", "r²SCAN DFPT permittivity and Born charges with their ground state (48 atoms, 2×2×2 k-mesh, further k-points of its own for the field's response): 1.8 min on 16 vCPUs (Intel Xeon).", "phono3py and FourPhonon, phonon Boltzmann transport with three-phonon scattering and randomly sampled four-phonon processes, after a fit of force constants to given forces (48 atoms, 150 three-phonon q-points): 8.0 min on 16 vCPUs (AMD EPYC).", "Together these used 13 vCPU-hours."]}}